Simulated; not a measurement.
{"property": "how strain changes a hop's barrier", "host": "zinc-blende CdTe", "formula": "CdTe", "defect": "Cu on a site of Cd paired with a vacancy of Cd", "symbol": "Cu_Cd–v_Cd", "method": "Plane-wave PAW DFT, in a supercell of 256 sites with one k-point away from Γ, Gaussian smearing of 0.01 eV and no symmetry, at 0 K and without vibrations, dispersion or spin–orbit coupling. The starts are the lowest form and the highest saddle of the lowest path for long-range travel that a search with elastic bands had found in r²SCAN, without strain and with an older build. That path keeps the vacancy within 6.5 Å of the guest. r²SCAN relaxed the atoms to 0.005 eV/Å without strain, and to 0.01 at each strain of the series. The saddle, to twice those forces, came from a minimum-mode search that tested its curvature and order once but not its ends, and was mostly followed by relaxations across that mode and our own Newton steps along it. HSE06, PBEsol and DD-r²SCAN each moved the atoms again, without strain. Each method has its own lattice and elastic constants, and its cutoff's middle is 450 eV in r²SCAN, 390 eV in HSE06, 390 eV in PBEsol and 450 eV in DD-r²SCAN. DD-r²SCAN is a dielectric-dependent global hybrid on r²SCAN, whose 13.3% of exact exchange is the inverse of r²SCAN's optical permittivity. Each relaxed cell was searched for lower electronic states, with an open shell's net spin held. A strained one starts from the unstrained structure and magnetic order, so another form may come lower under strain. Dipoles come from the stress less the perfect supercell's, averaged over the defect's own symmetry. Charged formation energies have Kumagai and Oba's correction, with r²SCAN's static permittivity and its slope in the strain. Their dipoles take the band edge's own slope, in place of the program's estimated offset. A barrier is a plain difference of energies.", "known_error": "This kind missed its check against measurements. The main methods missed five measured migration volumes, all small, by 93% of their mean size on average. Only one was in a host with a gap, germanium, where r²SCAN has the right sign but over twice the size. No saddle's anisotropy was checked. A migration volume can depend on the supercell's size, mostly in oxides and Ge. In r²SCAN a larger supercell changed 13 of 77 migration volumes by over 10% and 0.5 Å³, with a median of 19% among those. Ten of them were among the 32 in oxides, and two among the five in Ge.", "definitions": "Strain and stress are positive in tension. The conventional cell's a lies along x and its b in the plane of x and y, and tensors are listed as xx, yy, zz, yz, xz and xy. The elastic dipole is minus the formation energy's slope in the strain, with the atoms' chemical potentials fixed. The relaxation volume is that energy's slope in the pressure, where 1 Å³ is 6.24 meV/GPa. It's the crystal's change of volume at a fixed number of sites. An atom's listed neighbours are only its nearest, and may leave out bonds that are over about a tenth longer. So these volumes and the series leave out the new site that a vacancy's atom may take elsewhere, which its formation volume and enthalpy would include. A charged defect's values depend on where its electrons go, and have the Fermi level tied to the valence band's top unless they name the conduction band. Where a strain splits either edge, dipoles and slopes take its mean. The barrier is the saddle's energy over the lowest form's, which needn't lie beside it, and leaves out the defect's formation. The migration dipole is the saddle's less the mean over the lowest form's orientations, and a positive migration volume means that pressure raises the barrier. Under biaxial strain the crystal is a film on the named plane with a free face, and under uniaxial stress a bar along the named direction with free sides, both by linear elasticity. Slopes are for the printed orientation under each equivalent plane or direction. The series takes at each sign the one that lowers the energy most, as if the defect could turn, and does so for the form and the saddle separately, so it gives the easiest copy of this hop, which needn't be enough for long-range travel. The barrier's slopes hold only while a strain splits the lowest form's orientations by less than kT.", "notes": ["Another saddle on the path lay within 0.15 eV of this one, and could become the highest under strain.", "This charge needn't be the stable one at a given Fermi level.", "HSE06 has no value for the saddle, since its run didn't finish.", "The series has no value for the saddle at any strain, since its run didn't finish."], "host_crystal": {"space_group": "F-43m", "a_b_c_Å": {"r²SCAN": [6.557, 6.557, 6.557], "HSE06": [6.564, 6.564, 6.564], "PBEsol": [6.489, 6.489, 6.489], "DD-r²SCAN": [6.542, 6.542, 6.542]}, "volume_per_atom_Å3": {"r²SCAN": 35.25, "HSE06": 35.35, "PBEsol": 34.16, "DD-r²SCAN": 34.99}, "bulk_modulus_GPa": {"r²SCAN": 40, "HSE06": 40, "PBEsol": 41, "DD-r²SCAN": 42}, "elastic_constants_in_r²SCAN_GPa": {"C11": 52, "C12": 35, "C44": 20}, "band_gap_eV": {"r²SCAN": 1.17, "HSE06": 1.5, "PBEsol": 0.65, "DD-r²SCAN": 1.83}, "gap_under_pressure_meV_per_GPa": {"r²SCAN": 79.7, "HSE06": 86.0, "PBEsol": 70.5, "DD-r²SCAN": 83.7}}, "lowest_form": {"charge": -2, "net_spin_μB": 1, "structure_in_r²SCAN": {"point_group_within_0.04_Å": "m", "in_words": "One Cu has 4 Te at 2.55 to 2.64 Å, and lies on a site of Cd, which in the perfect crystal has 4 neighbours at a mean 2.84 Å. A site of Cd, which in the perfect crystal has 4 neighbours at a mean 2.84 Å, is empty, with 3 Te at 2.52 to 2.53 Å and 1 Te at 2.97 Å from its middle. The host's other largest moves are Te by 0.32 Å, Te by 0.31 Å, Te by 0.31 Å and Te by 0.30 Å. The largest moments, in μB, are 0.43 on Te, 0.20 on Cu and 0.11 on Te.", "nearest_atoms_Å": ["Cu -1.64 -1.64 0.01", "Te 3.09 3.09 -1.49", "Te 3.09 0.15 1.45", "Te 0.15 3.09 1.45", "Te -0.18 -0.18 -1.49", "Te -3.12 -3.12 -1.54", "Te -0.11 -3.15 1.54", "Te -3.15 -0.11 1.54"]}, "Bader_charges_and_volumes_in_r²SCAN": "Cu +0.30 e and 17.6 Å³; the perfect host's Cd +0.62 e and 24.9 Å³; the perfect host's Te -0.62 e and 45.6 Å³", "elastic_dipole_eV": {"r²SCAN": [-12.2, -12.2, -11.7, -0.5, -0.5, -1.1], "HSE06": [-10.5, -10.5, -10.0, -0.4, -0.4, -0.9], "PBEsol": [-14.6, -14.6, -14.1, -0.6, -0.6, -1.4], "DD-r²SCAN": [-11.7, -11.7, -11.2, -0.5, -0.5, -1.1]}, "relaxation_volume_Å3": {"r²SCAN": -47.7, "HSE06": -42.0, "PBEsol": -55.8, "DD-r²SCAN": -44.3}, "relaxation_volume_with_the_Fermi_level_at_the_conduction_band_Å3": {"r²SCAN": -73.2, "HSE06": -69.5, "PBEsol": -78.4, "DD-r²SCAN": -71.2}}, "saddle": {"charge": -2, "net_spin_μB": 1, "structure_in_r²SCAN": {"point_group_within_0.04_Å": "1", "in_words": "One Cu has 4 Te at 2.58 to 2.67 Å, and lies on a site of Cd, which in the perfect crystal has 4 neighbours at a mean 2.84 Å. One Cd lies between the sites, with 2 Te at 2.78 to 2.91 Å, 2 Te at 3.07 to 3.16 Å and 1 Cu at 3.11 Å. A site of Cd, which in the perfect crystal has 4 neighbours at a mean 2.84 Å, is empty, with 2 Te at 2.48 to 2.59 Å, 1 Te at 2.81 Å and 1 Te at 3.22 Å from its middle. A site of Cd, which in the perfect crystal has 4 neighbours at a mean 2.84 Å, is empty, with 3 Te at 2.51 to 2.69 Å and 1 Te at 3.01 Å from its middle. The host's other largest moves are Te by 0.39 Å, Te by 0.36 Å, Te by 0.33 Å and Te by 0.31 Å. The largest moments, in μB, are 0.21 on Te, 0.16 on Cu and 0.14 on Te.", "nearest_atoms_Å": ["Cu -1.12 -2.23 -1.25", "Cd 0.08 0.09 0.45", "Te 3.58 2.53 -2.66", "Te -2.58 2.53 3.47", "Te 0.41 -0.66 -2.60", "Te 3.55 -0.48 0.31", "Te -2.63 -3.73 -2.75", "Te -2.69 -0.78 0.26", "Te 0.25 2.85 0.63", "Te 0.43 -3.74 0.31", "Te 0.49 -0.57 3.42"]}, "Bader_charges_and_volumes_in_r²SCAN": "Cu +0.27 e and 17.0 Å³; Cd +0.72 e and 22.5 Å³", "elastic_dipole_eV": {"r²SCAN": [-13.2, -12.0, -15.1, -1.7, 0.7, -0.6], "PBEsol": [-14.6, -13.7, -16.9, -1.7, 1.1, -0.5], "DD-r²SCAN": [-13.7, -12.2, -13.7, -1.4, 0.0, -1.5]}, "relaxation_volume_Å3": {"r²SCAN": -53.4, "PBEsol": -58.3, "DD-r²SCAN": -50.5}, "relaxation_volume_with_the_Fermi_level_at_the_conduction_band_Å3": {"r²SCAN": -78.9, "PBEsol": -80.9, "DD-r²SCAN": -77.3}}, "hop": {"largest_moves_between_its_ends": "Cd by (3.1, 0.0, -3.1) Å", "barrier_eV": {"r²SCAN": 1.0, "PBEsol": 0.93, "DD-r²SCAN": 1.11}, "migration_dipole_eV": {"r²SCAN": [-1.2, 0.0, -3.1, -1.7, 0.7, -0.6], "PBEsol": [-0.2, 0.7, -2.5, -1.7, 1.1, -0.5], "DD-r²SCAN": [-2.1, -0.6, -2.1, -1.4, 0.0, -1.5]}, "migration_volume_Å3": {"r²SCAN": -5.7, "PBEsol": -2.5, "DD-r²SCAN": -6.1}, "slopes_of_the_barrier": {"meV_per_%_of_biaxial_strain": {"(0 0 1)": {"r²SCAN": -29, "PBEsol": -39, "DD-r²SCAN": -1}, "(0 1 0)": {"r²SCAN": 42, "PBEsol": 36, "DD-r²SCAN": 34}, "(1 0 0)": {"r²SCAN": 15, "PBEsol": 16, "DD-r²SCAN": -1}}, "meV_per_%_of_strain_under_uniaxial_stress": {"[1 1 0]": {"r²SCAN": -8, "PBEsol": -14, "DD-r²SCAN": 14}, "[1 -1 0]": {"r²SCAN": -21, "PBEsol": -25, "DD-r²SCAN": -15}, "[1 0 -1]": {"r²SCAN": 29, "PBEsol": 29, "DD-r²SCAN": 16}, "[0 1 1]": {"r²SCAN": 25, "PBEsol": 25, "DD-r²SCAN": 14}, "[0 1 -1]": {"r²SCAN": -10, "PBEsol": -10, "DD-r²SCAN": -15}, "[1 0 1]": {"r²SCAN": 14, "PBEsol": 7, "DD-r²SCAN": 17}}}, "classical_rates_with_an_assumed_prefactor_of_1e13_per_s": {"at_400_°C": {"log10_of_hops_per_s": {"r²SCAN": 5.5, "PBEsol": 6.0, "DD-r²SCAN": 4.7}, "factor_at_1_GPa_of_pressure": {"r²SCAN": 1.8, "PBEsol": 1.3, "DD-r²SCAN": 1.9}, "range_of_the_methods_in_decades": 1.3}}}, "agreement_of_the_methods": "Each of the defect's volumes and slopes has 3 to 4 methods. Of the 14 that aren't close to zero, they differ on the sign of 2 (the biaxial slope for the barrier on (1 0 0) and the uniaxial slope for the barrier on [1 1 0]), and their range is a median 41% of the largest size.", "series_in_r²SCAN": {"hydrostatic_pressure": {"volume_change_%": [-1.5, 0.0, 1.5], "pressure_GPa": [0.63, 0.0, -0.58], "lowest_form": {"mean_distance_from_Cu_to_its_4_nearest_Te_Å": [2.591, 2.604, 2.617], "mean_distance_from_an_empty_site_of_Cd_to_its_neighbours_Å": [2.581, 2.641, 2.702]}, "saddle": {"mean_distance_from_Cu_to_its_4_nearest_Te_Å": [null, 2.616, null], "mean_distance_from_an_empty_site_of_Cd_to_its_neighbours_less_any_that_has_left_its_site_Å": [null, 2.745, null]}, "barrier_eV": [null, 1.002, null]}, "biaxial_strain_on_(0 0 1)_unless_another_is_named": {"strain_%": [-2.0, -1.0, 0.0, 1.0, 2.0], "stress_GPa": [-0.84, -0.41, 0.0, 0.38, 0.74], "volume_change_per_unit_strain": 0.65, "lowest_form": {"plane": ["(0 0 1)", "(0 0 1)", null, "(0 1 0)", "(0 1 0)"], "mean_distance_from_Cu_to_its_4_nearest_Te_Å": [2.596, 2.599, 2.604, 2.61, 2.618], "mean_distance_from_an_empty_site_of_Cd_to_its_neighbours_Å": [2.581, 2.611, 2.641, 2.665, 2.69]}, "saddle": {"mean_distance_from_Cu_to_its_4_nearest_Te_Å": [null, null, 2.616, null, null], "mean_distance_from_an_empty_site_of_Cd_to_its_neighbours_less_any_that_has_left_its_site_Å": [null, null, 2.745, null, null]}, "barrier_eV": [null, null, 1.002, null, null]}, "uniaxial_stress_along_[1 1 0]_unless_another_is_named": {"strain_%": [-1.0, 0.0, 1.0], "stress_GPa": [-0.4, 0.0, 0.39], "volume_change_per_unit_strain": 0.33, "lowest_form": {"direction": ["[1 1 0]", null, "[1 -1 0]"], "mean_distance_from_Cu_to_its_4_nearest_Te_Å": [2.602, 2.604, 2.607], "mean_distance_from_an_empty_site_of_Cd_to_its_neighbours_Å": [2.621, 2.641, 2.653]}, "saddle": {"mean_distance_from_Cu_to_its_4_nearest_Te_Å": [null, 2.616, null], "mean_distance_from_an_empty_site_of_Cd_to_its_neighbours_less_any_that_has_left_its_site_Å": [null, 2.745, null]}, "barrier_eV": [null, 1.002, null]}}, "run_times": ["r²SCAN relaxation and search for lower states of the perfect supercell, in the DFT code (256 atoms): 874 s on 32 vCPUs (Intel Xeon).", "r²SCAN relaxation and search for lower states, in the DFT code (255 atoms): 878 s on 32 vCPUs (AMD EPYC).", "r²SCAN relaxations and searches for lower states under strain of the perfect supercell, in the DFT code, 6 runs (256 atoms): 649 to 2,309 s each on 32 vCPUs (AMD EPYC, AMD EPYC 9755).", "r²SCAN relaxations and searches for lower states under strain, in the DFT code (255 atoms): 6,349 s on 32 vCPUs (AMD EPYC).", "r²SCAN saddle search and search for lower states, in the DFT code (255 atoms): 11,528 s on 32 vCPUs (AMD EPYC 9755).", "r²SCAN saddle searches and searches for lower states under strain, in the DFT code, in which at least one calculation stopped for want of memory (255 atoms): 9,041 s on 32 vCPUs (AMD EPYC 9755).", "HSE06 relaxation and search for lower states of the perfect supercell, in the DFT code (256 atoms): 171 s on one H100.", "HSE06 relaxation and search for lower states, in the DFT code (255 atoms): 222 s on one H100.", "HSE06 saddle search and search for lower states, in the DFT code, 2 runs (255 atoms): 1,517 to 2,400 s each on one H100.", "PBEsol relaxation and search for lower states of the perfect supercell, in the DFT code (256 atoms): 576 s on 32 vCPUs (AMD EPYC 9755).", "PBEsol relaxation and search for lower states, in the DFT code (255 atoms): 1,330 s on 32 vCPUs (AMD EPYC 9755).", "PBEsol saddle search and search for lower states, in the DFT code (255 atoms): 5,995 s on 32 vCPUs (AMD EPYC 9755).", "DD-r²SCAN relaxation and search for lower states of the perfect supercell, in the DFT code (256 atoms): 246 s on one H100.", "DD-r²SCAN relaxation and search for lower states, in the DFT code (255 atoms): 391 s on one H100.", "DD-r²SCAN saddle search and search for lower states, in the DFT code (255 atoms): 3,403 s on one H100."]}